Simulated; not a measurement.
{"formula": "Na2Co3O6", "space_group": "C2/m", "property": "relaxed structure and formation energy", "method": {"name": "r²SCAN+U (U = 2.3 eV on Co)", "program": "dft", "known_error": "On oxides and halides with a U in our tests, it missed measured formation enthalpies by 0.03 eV per atom and volumes by 1% on average. Its competing phases and elements may have used any of our builds. Put on one zero, their energies agreed within 0.13 meV per atom in nine of ten, but about one magnetic run in fifty ended in another state."}, "notes": ["A learned potential took the relaxation's first steps, and DFT finished it. No distortion of lower symmetry was looked for, except any that an order of spins or orbitals brings, so the crystal may be unstable against one.", "The hull is built from a list of measured and predicted phases of these elements, in the same method. Most of those were relaxed by a learned potential and then loosely by DFT, which in a few left the potential's cell as it was.", "The energies of the metals with a U, and of O₂, F₂ and Cl₂, each have a shift that is fitted to measured formation enthalpies.", "A label such as Co1 counts that element's sites, in the structure's order.", "The formation energy is relative to bcc Na, Co's fitted energy and O₂'s fitted energy.", "Our list of phases has no other structure of this formula, so none was compared.", "Its gap is called direct or indirect in the zone of the magnetic cell, which is twice as large as the crystal's primitive cell and folds its bands.", "In our tests on oxides, the gap in r²SCAN with a U missed measured ones by 0.5 eV on average, and was about as often too wide as too narrow.", "r²SCAN+U can choose the wrong magnetic order, or give one to a crystal that really has none."], "caution": "Some of these results are doubtful; see the notes after them.", "structure": {"cell": {"a": 4.9, "b": 8.482, "c": 5.593, "beta": 107.3}, "sites": [["Na", "4g", 0, 0.1685, 0], ["Co", "2c", 0, 0, 0.5], ["Co", "4h", 0, 0.334, 0.5], ["O", "4i", 0.2647, 0, 0.3162], ["O", "8j", 0.2256, 0.1659, 0.683]], "relaxed_in": "r²SCAN+U (U = 2.3 eV on Co)", "before_relaxation": {"source": "a calculated one from the Alexandria database", "space_group": "C2/m", "cell": {"a": 4.953, "b": 8.582, "c": 5.669, "beta": 107.27}, "sites": [["Na", "4g", 0, 0.1681, 0], ["Co", "2c", 0, 0, 0.5], ["Co", "4h", 0, 0.3339, 0.5], ["O", "4i", 0.2655, 0, 0.3179], ["O", "8j", 0.2253, 0.1662, 0.6814]]}}, "values": {"formation_energy_eV_per_atom": -1.411, "energy_above_hull_meV_per_atom": 0, "band_gap_eV": 1.75, "gap_is_direct": false, "least_direct_gap_eV": 1.79, "density_g_per_cm3": 4.77, "volume_Å3_per_atom": 10.09, "magnetic_order": "antiferromagnetic", "kind_of_order_is_decided_in_this_method": true, "net_moment_μB_per_formula_unit": 0.0, "dimensions_of_bonding": 3, "is_polar": false, "nearest_neighbours_Å": {"Co–O": 1.88, "Na–O": 2.34}, "neighbours": {"Na": "6 O (2 at 2.34 and 4 at 2.35 Å)", "Co1": "6 O (2 at 1.88 and 4 at 1.89 Å) [CoO₆ octahedron, angles 84 to 96°]", "Co2": "6 O (2 at 1.90, 2 at 1.91 and 2 at 1.92 Å) [CoO₆ octahedron, angles 83 to 97°]", "O1": "3 Co (1 at 1.88 and 2 at 1.91 Å) and 2 Na at 2.34 Å", "O2": "3 Co (1 at 1.89, 1 at 1.90 and 1 at 1.92 Å) and 2 Na at 2.35 Å"}, "shortest_distances_of_other_pairs_Å": {"Na–Na": 2.81, "Co–Co": 2.82, "Na–Co": 3.12}, "lowest_mixture_of_other_formulas": [{"formula": "Na3Co4O8", "space_group": "Fmm2", "share_of_atoms": 0.682, "formation_energy_eV_per_atom": -1.446, "structure_is_from": "the Materials Project"}, {"formula": "NaCo2O4", "space_group": "Pmmn", "share_of_atoms": 0.318, "formation_energy_eV_per_atom": -1.334, "structure_is_from": "the Materials Project"}], "energy_above_that_mixture_meV_per_atom": -1}, "notes_on_the_results": {"notes": ["Through its 6 O, Na shares edges with 3 Na and 6 Co, and corners with 6 Co. Through its 6 O, each Co shares edges with 4 Na and 6 Co, and corners with 4 Na.", "The relaxed crystal is itself among the listed phases, one from Alexandria.", "Occupations of the d shells' natural orbitals, out of 1 for each spin, with U = 2.3 eV on Co: Co1, majority 1.00 × 3, 0.56, 0.55 and minority 1.00, 0.99, 0.42, 0.40, 0.16; Co2, 0.99 × 3, 0.34, 0.33 in both spins.", "The electrons with a U may settle in several states, and this is the lowest that a search found in this cell."]}, "run_times": {"relaxation_and_ground_state": ["The learned potential PET-OMat, first guess at the structure, which DFT may not use (11 atoms): 13 s on 4 vCPUs (AMD EPYC).", "r²SCAN+U single point, 22 runs: from 7 s (11 atoms, 100 k-points, light settings) to 53 s (11 atoms, 100 k-points, spin-polarised) on 4 vCPUs (Intel Xeon), summing to 10 min.", "r²SCAN+U single point, 12 runs (spin-polarised): from 13 s (22 atoms, 48 k-points, light settings) to 42 s (11 atoms, 240 k-points, light settings) on 16 vCPUs (Intel Xeon), summing to 5.2 min.", "r²SCAN+U search for the lowest filling of the orbitals, 3 runs (spin-polarised, light settings): from 46 s (22 atoms, 12 k-points) to 7.8 min (11 atoms, 3×3×3 k-mesh) on 4 vCPUs (Intel Xeon), summing to 10 min.", "r²SCAN+U relaxation, 2 runs (spin-polarised): 12 s (11 atoms, 100 k-points, 6 steps) and 52 s (22 atoms, 192 k-points, 5 steps) on 16 vCPUs (Intel Xeon).", "r²SCAN+U single point with band energies, 2 runs (22 atoms, 192 k-points, spin-polarised): 41 s (bands at 97 k-points) and 48 s (bands at 34 k-points) on 16 vCPUs (Intel Xeon).", "Together these used 3.4 vCPU-hours."]}}